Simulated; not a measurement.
{"property": "binding energies and charge levels of a defect pair", "host": "wurtzite GaN", "formula": "GaN", "space_group": "P6_3mc", "defect": "C on a site of Ga next to Si on a site of Ga", "symbol": "C_Ga–Si_Ga", "method": "The defects' values and the gaps are calculated by DFT, and not measured. The main ones are the hybrid HSE06's, with r²SCAN's beside them where those were obtained. The program is the DFT code, a plane-wave PAW code, at 420 eV, with one mean-value k-point in each supercell. In every functional the cell is held at r²SCAN's lattice, and the host's sites and the distances between them are r²SCAN's. At each charge r²SCAN relaxed many starts in the small cell (sites, bonds made or broken, spins and random moves), and the best of those in the main cell. HSE06 then relaxed the best few at the charges that might be stable, with further starts where a carrier might settle on one atom. Charged cells have Kumagai and Oba's correction (Phys. Rev. B 89, 195205), by our own code, with the static permittivity. Band edges are the perfect crystal's in the same functional, a hybrid's from a coarse mesh plus r²SCAN's change to a fine one, and they aren't shifted to the measured gap. As a check of the size, r²SCAN's lowest structures were relaxed again in the large cell. There is no spin–orbit coupling, dispersion term or vibrational energy. Each run's spin is collinear and fixed. Open shells with no net spin were tried only on dangling bonds in a covalent crystal, or where some moments had turned over by themselves. Holes on separate anions were mostly tried only with parallel spins, so their net spin is undecided.", "known_error": "Against 60 measured levels of pairs, most of them in Si and none a deep one in an oxide, this method's HSE06 missed by 0.09 eV on average and by at most 0.42, so close levels or spins may be in the wrong order, and 14 of the 60 came out metastable or at or beyond a band's edge. Against 18 measured binding energies HSE06 missed by 0.21 eV on average and by at most 0.74, nearly always binding too strongly. Other functionals' values weren't checked against measurements. Levels in wide-gap oxides and nitrides are probably less sure, since they move with the share of exact exchange. The large cell moved about 95% of r²SCAN's levels and bindings by 0.09 eV or less, though it tends to move a layered host's further. Searching 61 defects again, with three times the random moves, found a lower state in HSE06 for 5 of them, by 0.2 to 0.5 eV, and at 7 of 183 stable charges.", "definitions": "The two parts are nearest neighbours of their kinds of site, and an interstitial lies beside its partner or on an atom beside it. A binding energy is the separate parts' energy less the pair's, so it's positive where they attract. At a fixed charge the parts share it in the cheapest way that their counted states allow, which may leave a hole (h⁺) or an electron (e⁻) to the crystal. At a given Fermi level each has its own stable charge, and electrons come and go at that level. A neutral defect is the lowest of its neutral state and its charged ones with their carriers given to the crystal, at the band's edge or self-trapped. Each charge has the lowest sites, shape and spin that were found for it, so a level may join states on unlike sites. Levels are thermodynamic. Stable charges, structures and unlabelled values are HSE06's. A level at or just beyond an edge is of a localised state, and may lie inside the real gap, above all where HSE06's is too narrow. Another functional's values are for the same charges, from its own valence band, and may lie outside its own gap. They're left out where no such state was obtained in it, or its lowest isn't counted. A state isn't counted if a carrier has over 30% of its weight spread on the far half of the atoms, so shallow, hydrogen-like levels are missing, and such a donor or acceptor shows as charged across the gap. Nor is one in which the host breaks down at an extreme charge, by joining its anions with more holes than the parts bring or by further atoms leaving their sites, though most that have a milder charge's shape do count, as do most pairs with v_O at +2. Such states weren't searched in full. A state's energy is its cell's less the perfect cell's, with its electrons exchanged at the valence band's top and no reservoir for its atoms. Its nearest atoms are in Å from its middle. An atom's moment is the spin in its share of the cell, which can be a neighbour's dangling bond's. A small v is a vacancy.", "notes_with_values_in_HSE06_unless_they_name_another_method": [], "band_gap_eV": {"HSE06": 3.2, "r2SCAN": 2.35}, "binding_energies": {"at_fixed_charge": [{"reaction": "C_Ga(+1) + Si_Ga(+1) → C_Ga–Si_Ga(+2)", "binding_eV": {"HSE06": -0.04, "r2SCAN": 0.0, "r2SCAN_in_the_large_cell": 0.02}}, {"reaction": "C_Ga(+1) + Si_Ga(+1) + e⁻ → C_Ga–Si_Ga(+1)", "binding_eV": {"HSE06": 0.59}}], "by_fermi_level_in_HSE06": [{"fermi_level": "the valence band's top", "reaction": "C_Ga(+2) + Si_Ga(+1) + e⁻ → C_Ga–Si_Ga(+2)", "binding_eV": {"HSE06": -0.2}}, {"fermi_level": "mid-gap", "reaction": "C_Ga(+1) + Si_Ga(+1) → C_Ga–Si_Ga(+2)", "binding_eV": {"HSE06": -0.04}}, {"fermi_level": "the conduction band's bottom", "reaction": "C_Ga(+1) + Si_Ga(+1) + e⁻ → C_Ga–Si_Ga(+1)", "binding_eV": {"HSE06": 0.59}}], "between_neutral_defects_in_HSE06": {"binding_eV": {"HSE06": 0.59}, "with_their_carriers_in_the_crystal": ["C_Ga–Si_Ga(+1)", "C_Ga(+1)", "Si_Ga(+1)"]}, "further_apart_in_r2SCAN": {"charge": 2, "about": "Some pairings beyond nearest neighbours, on the nearest pair's kinds of site, each relaxed once at its spin, with no search. A negative energy means that it's bound more strongly.", "pairings": [{"sites_apart_Å": 4.5, "energy_above_the_nearest_pair_eV": {"r2SCAN": 0.27}}, {"sites_apart_Å": 4.5, "energy_above_the_nearest_pair_eV": {"r2SCAN": 0.29}}]}}, "stable_charges_in_HSE06": [2, 1], "charge_transition_levels": [{"transition": "(+2/+1)", "above_valence_band_eV": {"HSE06": 2.56, "r2SCAN": 1.93, "r2SCAN_in_the_large_cell": 1.95}, "below_conduction_band_in_HSE06_eV": 0.63}], "levels_at_or_just_beyond_an_edge_in_HSE06": [{"transition": "(+1/0)", "above_valence_band_eV": {"HSE06": 3.27, "r2SCAN": 2.73, "r2SCAN_in_the_large_cell": 2.76}, "below_conduction_band_in_HSE06_eV": -0.07}], "parts_alone": {"C_Ga": {"stable_charges_in_HSE06": [2, 1], "charge_transition_levels": [{"transition": "(+2/+1)", "above_valence_band_eV": {"HSE06": 0.16, "r2SCAN": -0.27, "r2SCAN_in_the_large_cell": -0.27}, "below_conduction_band_in_HSE06_eV": 3.04}]}, "Si_Ga": {"stable_charges_in_HSE06": [1], "charge_transition_levels": []}}, "states": [{"method": "HSE06", "charge": 3, "stable_for_fermi_levels_eV": null, "net_spin_μB": 1, "structure": "One C lies 0.59 Å from a 4-fold site of Ga, with 3 N at 1.39 to 1.41 Å. One Si lies on a 4-fold site of Ga, with 4 N at 1.76 to 1.80 Å. Those two atoms are 3.80 Å apart. Its largest moments, in μB, are 0.82 on N.", "energy_eV": {"HSE06": 6679.508}, "of_which_Kumagai_Oba_correction_eV": 1.088}, {"method": "HSE06", "charge": 2, "stable_for_fermi_levels_eV": [0.0, 2.56], "net_spin_μB": 0, "structure": "One C lies 0.59 Å from a 4-fold site of Ga, with 3 N at 1.39 to 1.42 Å. One Si lies on a 4-fold site of Ga, with 4 N at 1.70 to 1.81 Å. Those two atoms are 3.71 Å apart.", "energy_eV": {"HSE06": 6679.139}, "of_which_Kumagai_Oba_correction_eV": 0.388, "nearest_atoms": ["C 1.07 0.62 1.38", "Si -1.07 -0.62 -1.38", "N 0.80 0.46 2.73", "N 1.94 -0.29 0.73", "N 0.71 1.83 0.73", "N -1.17 -0.68 0.32", "N -1.02 -2.29 -2.02", "N -2.49 0.26 -2.02", "N 0.40 0.23 -1.99"], "next_state_found": {"method": "HSE06", "higher_by_eV": {"HSE06": 0.08}, "net_spin_μB": 0, "structure": "One C lies 0.52 Å from a 4-fold site of Ga, with 3 N at 1.41 to 1.42 Å. One Si lies on a 4-fold site of Ga, with 4 N at 1.70 to 1.80 Å. Those two atoms are 3.64 Å apart."}}, {"method": "HSE06", "charge": 1, "stable_for_fermi_levels_eV": [2.56, 3.2], "net_spin_μB": 1, "structure": "One Si lies on a 4-fold site of Ga, with 4 N at 1.69 to 1.81 Å. One C lies 0.53 Å from a 4-fold site of Ga, with 3 N at 1.47 Å. Those two atoms are 3.68 Å apart. Its largest moments, in μB, are 0.62 on C.", "energy_eV": {"HSE06": 6681.703}, "of_which_Kumagai_Oba_correction_eV": 0.039, "nearest_atoms": ["Si -0.79 1.66 -0.11", "C 0.79 -1.66 0.11", "N 0.79 -1.33 1.54", "N 2.06 -2.04 -0.53", "N -0.48 -2.04 -0.53", "N 0.64 0.98 -0.72", "N -0.86 3.36 -0.66", "N -2.25 0.78 -0.66", "N -0.82 1.61 1.70"], "next_state_found": {"method": "HSE06", "higher_by_eV": {"HSE06": 0.08}, "net_spin_μB": 1, "structure": "One C lies 0.43 Å from a 4-fold site of Ga, with 3 N at 1.48 Å. One Si lies on a 4-fold site of Ga, with 4 N at 1.69 to 1.80 Å. Those two atoms are 3.59 Å apart. Its largest moments, in μB, are 0.65 on C."}}, {"method": "HSE06", "charge": 0, "stable_for_fermi_levels_eV": null, "net_spin_μB": 0, "structure": "One Si lies on a 4-fold site of Ga, with 4 N at 1.70 to 1.81 Å. One C lies 0.78 Å from a 4-fold site of Ga, with 3 N at 1.29 to 1.46 Å. Those two atoms are 3.92 Å apart. Of the host's other atoms, these have drawn apart: N–Ga from 1.95 to 2.74 Å.", "energy_eV": {"HSE06": 6684.971}, "of_which_Kumagai_Oba_correction_eV": 0}, {"method": "HSE06", "charge": -1, "stable_for_fermi_levels_eV": null, "net_spin_μB": 1, "structure": "One N lies between the sites, with 1 C at 1.22 Å and 1 Ga at 1.97 Å. One Si lies on a 4-fold site of Ga, with 4 N at 1.68 to 1.82 Å. One C lies on a 4-fold site of N, with 1 N at 1.22 Å and 2 Ga at 2.00 to 2.01 Å. A 4-fold site of Ga is empty, 1.43 Å from the N, 3.20 Å from the Si and 1.95 Å from the C. Its largest moments, in μB, are 0.50 on N and 0.13 on C.", "energy_eV": {"HSE06": 6688.729}, "of_which_Kumagai_Oba_correction_eV": 0.292}, {"method": "HSE06", "charge": -2, "stable_for_fermi_levels_eV": null, "net_spin_μB": 0, "structure": "One N lies between the sites, with 1 C at 1.28 Å and 2 Ga at 1.89 to 2.05 Å. One Si lies on a 4-fold site of Ga, with 4 N at 1.67 to 1.81 Å. One C lies on a 4-fold site of N, with 1 N at 1.28 Å and 2 Ga at 1.93 to 1.97 Å. A 4-fold site of Ga is empty, 1.61 Å from the N, 3.22 Å from the Si and 1.97 Å from the C.", "energy_eV": {"HSE06": 6692.171}, "of_which_Kumagai_Oba_correction_eV": 0.897}], "search": {"charges_tried": [-2, -1, 0, 1, 2, 3, 4], "r2SCAN_relaxations_in_the_small_cell": 490, "r2SCAN_relaxations_in_the_main_cell": 44, "HSE06_relaxations": 20}, "host_crystal": {"lattice": "relaxed in r²SCAN", "primitive_cell_Å": ["3.1830 0.0000 0.0000", "-1.5915 2.7566 0.0000", "0.0000 0.0000 5.1833"], "atoms_Å": ["Ga 0.0000 1.8377 0.0001", "Ga 1.5915 0.9189 2.5917", "N 0.0000 1.8377 1.9530", "N 1.5915 0.9189 4.5447"], "static_permittivity_in_r2SCAN_xx_yy_zz": [9.6, 9.6, 10.6], "supercells": {"small": {"atoms": 72, "nearest_image_Å": 9.9}, "main": {"atoms": 156, "nearest_image_Å": 12.6, "matrix": [[3, -1, 1], [-2, -3, 2], [1, -2, -2]], "k_point": [0.23, 0.27, 0.25]}, "large": {"atoms": 312, "nearest_image_Å": 16.4}}}, "run_times": ["search of many r²SCAN relaxations, four at a time, in the small cell, 11 runs (72 atoms): 704 to 2,286 s each on 16 vCPUs (AMD EPYC).", "r²SCAN relaxation, in the main cell, 49 runs: 49 to 283 s each on 8 vCPUs (AMD EPYC).", "HSE06 band edges, in the primitive cell (4 atoms): 11 s on 32 vCPUs (AMD EPYC).", "r²SCAN band edges, in the primitive cell, 2 runs (4 atoms): 6 to 9 s each on 32 vCPUs (AMD EPYC).", "HSE06 relaxation, in the main cell, 21 runs: 6 to 19 s each on one H100.", "r²SCAN relaxation, in the large cell: 58 s on 32 vCPUs (AMD EPYC).", "r²SCAN relaxation, in the large cell, 3 runs: 6 to 10 s each on one H100."]}